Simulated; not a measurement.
{"series": "Ions by the loss of N2 from MCp(CO)(N2), in the gas", "what_changes": "the central atom, M", "about": "These values are gathered from the members' own records, and the series may have further members that aren't given here. A pair of members is compared in the methods that have both. The methods disagree on it if two put it in opposite orders, each by more than any stated margin, and it's otherwise too close to tell if one is within that margin. Signs are counted likewise. A percentage is null where the mean size is within the margin. Agreement between methods doesn't show that they're right.", "quantities": [{"quantity": "the threshold at 0 K of dissociative ionisation, in eV", "methods_and_checks": ["A threshold is the least energy that an electron has to bring for the parts at rest, with no barrier or resonance calculated, and a negative one means that the step gives out energy. Single points in PySCF, in a triple-zeta basis with diffuse functions (quadruple zeta for CCSD(T)), on ωB97X-D3(BJ) structures, with a shared spin–orbit shift and, unless the value is vertical, zero-point energy. A member may never have been made. Each ion has the lowest form that any start reached. Other isomers weren't searched for, and may lie lower. The check that follows covers only the members that are marked as within it. On 16 measured thresholds of dissociative ionisation (of halomethanes, three hydrides and three carbonyls), ωB97M-V is off by a mean of 0.25 eV (2.1%), which passes the limit of 3% that was set beforehand, as do its trends."], "members": [{"member": "e⁻ + MnCp(CO)(N2) → MnCp(CO)⁺ + N2 + 2 e⁻", "note": "The methods disagree on the spin of MnCp(CO)(N2): the singlet is lower in B2GP-PLYP-D3(BJ), by up to 0.18 eV. The relaxed MnCp(CO)(N2) is taken as the triplet in every method. In the reference determinant of B2GP-PLYP-D3(BJ), MnCp(CO)(N2) is a mixture of spins (⟨S²⟩ is 2.50, against 2.00 for a pure triplet), which makes B2GP-PLYP-D3(BJ) less sure.", "ωB97M-V": 6.25, "PBE0-D3(BJ)": 6.43, "r²SCAN-D4": 7.22, "B2GP-PLYP-D3(BJ)": 6.26}, {"member": "e⁻ + CoCp(CO)(N2) → CoCp(CO)⁺ + N2 + 2 e⁻", "note": "The methods disagree on the spin of CoCp(CO)⁺: the doublet is lower in r²SCAN-D4, by up to 0.11 eV. The relaxed CoCp(CO)⁺ is taken as the quartet in every method. The triplet of CoCp(CO)(N2) lies too close to its singlet to be sure of its spin.", "ωB97M-V": 7.26, "PBE0-D3(BJ)": 7.5, "r²SCAN-D4": 8.34, "B2GP-PLYP-D3(BJ)": 8.84}, {"member": "e⁻ + RhCp(CO)(N2) → RhCp(CO)⁺ + N2 + 2 e⁻", "ωB97M-V": 7.68, "PBE0-D3(BJ)": 7.92, "r²SCAN-D4": 8.13, "B2GP-PLYP-D3(BJ)": 8.1}, {"member": "e⁻ + IrCp(CO)(N2) → IrCp(CO)⁺ + N2 + 2 e⁻", "ωB97M-V": 8.15, "PBE0-D3(BJ)": 8.44, "r²SCAN-D4": 8.6, "B2GP-PLYP-D3(BJ)": 8.54}], "agreement": {"margin": 0.05, "all methods": {"on_each_member's_sign": {"agree": 4, "disagree": 0}, "on_each_pair's_order": {"agree": 4, "disagree": 2}}, "PBE0-D3(BJ) against ωB97M-V": {"on_each_member's_sign": {"agree": 4, "disagree": 0}, "on_each_pair's_order": {"agree": 6, "disagree": 0}, "mean_difference": 0.237, "mean_absolute_difference_as_percent_of_the_mean_size": 3.2, "mean_absolute_difference_in_changes_between_members_as_percent_of_their_mean_size": 5.4}, "r²SCAN-D4 against ωB97M-V": {"on_each_member's_sign": {"agree": 4, "disagree": 0}, "on_each_pair's_order": {"agree": 5, "disagree": 1}, "mean_difference": 0.738, "mean_absolute_difference_as_percent_of_the_mean_size": 10.1, "mean_absolute_difference_in_changes_between_members_as_percent_of_their_mean_size": 39.4}, "B2GP-PLYP-D3(BJ) against ωB97M-V": {"on_each_member's_sign": {"agree": 4, "disagree": 0}, "on_each_pair's_order": {"agree": 4, "disagree": 2}, "mean_difference": 0.6, "mean_absolute_difference_as_percent_of_the_mean_size": 8.2, "mean_absolute_difference_in_changes_between_members_as_percent_of_their_mean_size": 77.5}}}, {"quantity": "the threshold at 0 K of dissociative attachment, with the electron on what remains, in eV", "methods_and_checks": ["A threshold is the least energy that an electron has to bring for the parts at rest, with no barrier or resonance calculated, and a negative one means that the step gives out energy. Single points in PySCF, in a triple-zeta basis with diffuse functions (quadruple zeta for CCSD(T)), on ωB97X-D3(BJ) structures, with a shared spin–orbit shift and, unless the value is vertical, zero-point energy. A member may never have been made. Each ion has the lowest form that any start reached. Other isomers weren't searched for, and may lie lower. Thresholds of attachment aren't checked against measurements."], "members": [{"member": "e⁻ + MnCp(CO)(N2) → MnCp(CO)⁻ + N2", "note": "The methods disagree on the spin of MnCp(CO)(N2): the singlet is lower in B2GP-PLYP-D3(BJ), by up to 0.18 eV. The relaxed MnCp(CO)(N2) is taken as the triplet in every method. In the reference determinant of B2GP-PLYP-D3(BJ), MnCp(CO)(N2) is a mixture of spins (⟨S²⟩ is 2.50, against 2.00 for a pure triplet), which makes B2GP-PLYP-D3(BJ) less sure. Its own record has more doubts.", "ωB97M-V": -0.35, "PBE0-D3(BJ)": -0.37, "r²SCAN-D4": -0.08, "B2GP-PLYP-D3(BJ)": -0.04}, {"member": "e⁻ + CoCp(CO)(N2) → CoCp(CO)⁻ + N2", "note": "The double hybrid lies 1.04 eV outside the other functionals' range for this value. Either side may be wrong, as where one determinant describes a species badly. The triplet of CoCp(CO)(N2) lies too close to its singlet to be sure of its spin. Its own record has more doubts.", "ωB97M-V": -0.76, "PBE0-D3(BJ)": -0.58, "r²SCAN-D4": -0.3, "B2GP-PLYP-D3(BJ)": 0.74}, {"member": "e⁻ + RhCp(CO)(N2) → RhCp(CO)⁻ + N2", "ωB97M-V": -0.5, "PBE0-D3(BJ)": -0.35, "r²SCAN-D4": -0.33, "B2GP-PLYP-D3(BJ)": -0.43}, {"member": "e⁻ + IrCp(CO)(N2) → IrCp(CO)⁻ + N2", "ωB97M-V": -0.25, "PBE0-D3(BJ)": -0.06, "r²SCAN-D4": -0.09, "B2GP-PLYP-D3(BJ)": -0.17}], "agreement": {"margin": 0.05, "all methods": {"on_each_member's_sign": {"agree": 2, "disagree": 1, "too_close_to_tell": 1}, "on_each_pair's_order": {"agree": 1, "disagree": 4, "too_close_to_tell": 1}}, "PBE0-D3(BJ) against ωB97M-V": {"on_each_member's_sign": {"agree": 4, "disagree": 0}, "on_each_pair's_order": {"agree": 5, "disagree": 0, "too_close_to_tell": 1}, "mean_difference": 0.125, "mean_absolute_difference_as_percent_of_the_mean_size": 29.0, "mean_absolute_difference_in_changes_between_members_as_percent_of_their_mean_size": 39.3}, "r²SCAN-D4 against ωB97M-V": {"on_each_member's_sign": {"agree": 4, "disagree": 0}, "on_each_pair's_order": {"agree": 4, "disagree": 0, "too_close_to_tell": 2}, "mean_difference": 0.265, "mean_absolute_difference_as_percent_of_the_mean_size": 57.0, "mean_absolute_difference_in_changes_between_members_as_percent_of_their_mean_size": 59.5}, "B2GP-PLYP-D3(BJ) against ωB97M-V": {"on_each_member's_sign": {"agree": 2, "disagree": 1, "too_close_to_tell": 1}, "on_each_pair's_order": {"agree": 2, "disagree": 4}, "mean_difference": 0.49, "mean_absolute_difference_as_percent_of_the_mean_size": 105.4, "mean_absolute_difference_in_changes_between_members_as_percent_of_their_mean_size": 269.0}}}]}